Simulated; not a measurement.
{"formula": "RuS2", "space_group": "Pa-3", "property": "relaxed structure and ground state", "method": {"name": "PBE+D3", "program": "dft", "in_general": "The crystal is relaxed with density functional theory in a plane-wave PAW code, using PBE+D3, with spin. That is PBE, a GGA functional, with the D3(BJ) correction for dispersion forces. DFT starts from a learned potential's guess (PET-MAD or PET-OMat) where that lies near the starting structure, and from the starting structure too where the guess goes far. A few collinear magnetic orders are tried wherever a moment survives, and the relaxation keeps the starting symmetry unless such an order lowers it. All this is at 0 K, for perfectly ordered crystals, without zero-point energy, spin–orbit coupling or a Hubbard U."}, "values": {"volume_Å3_per_atom": 14.61, "density_g_per_cm3": 6.26, "formation_energy_eV_per_atom": -0.695, "band_gap_eV": 0.56, "least_direct_gap_eV": 0.82, "magnetic_order": "none"}, "structure": {"cell": {"a": 5.597}, "sites": [["Ru", "4a", 0, 0, 0], ["S", "8c", 0.3867, 0.3867, 0.3867]], "relaxed_in": "PBE+D3", "starting_structure": "a measured one from the Crystallography Open Database", "before_relaxation": {"space_group": "Pa-3", "cell": {"a": 5.611}, "sites": [["Ru", "4a", 0, 0, 0], ["S", "8c", 0.3883, 0.3883, 0.3883]]}}, "measured": ["Measured at an unlisted temperature: a = 5.611 Å (Lutz et al., Acta Crystallographica C, 1990; COD 9016356). The relaxed volume is 0.8% smaller. In the measured cell, the relaxed fractional coordinates put every atom within 0.02 Å of its measured place."], "notes_on_the_results": {"notes": ["Relaxed RuS₂: space group Pa-3, 12 atoms in the primitive cell, 14.61 Å³ per atom, 6.26 g/cm³", "Neighbours: Ru has 6 S at 2.34 Å [RuS₆ octahedron, angles 86 to 94°]. S has 1 S at 2.20 Å and 3 Ru at 2.34 Å. The shortest Ru–Ru distance is 3.96 Å.", "Formation energy: −0.695 eV per atom, from hcp Ru (space group P6_3/mmc) and orthorhombic S₈ (space group Fddd).", "Magnetism: no moments survive from a start with parallel spins.", "Band gap (PBE+D3): 0.56 eV, indirect, from a point near k = (0.45, 0, 0) to Γ. The least direct gap is 0.82 eV, at Γ. Here k is in the reciprocal axes of the conventional cell."]}, "run_times": {"this_calculation": ["PBE+D3 single point, 3 runs (12 atoms): from 2 s (250 k-points) to 6 s (54 k-points, spin-polarised) on 4 vCPUs, summing to 11 s.", "PBE+D3 relaxation (12 atoms, 5×5×5 k-mesh, 5 steps): 14 s on 4 vCPUs (Intel Xeon).", "PBE+D3 single point with band energies, 3 runs (12 atoms, 128 k-points): from 2 s (bands at 13 k-points) to 5 s (bands at 59 k-points) on 4 vCPUs (AMD EPYC), summing to 9 s.", "s-dftd3, D3 dispersion energies at several volumes (12 atoms): 1 s on 4 vCPUs (AMD EPYC).", "Together these used 2.3 vCPU-minutes."]}}